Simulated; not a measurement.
{"property": "migration barrier of a dopant or an impurity", "host": "SiGe", "host_structure": "ordered zinc-blende", "guest": "Zr", "defect": "interstitial Zr", "charge": 1, "unpaired_electrons": 3, "choice_of_charge": "A rough first look in r²SCAN tried the charges +2, +1 and 0. This one was taken as the lowest of those over part of the gap. It needn't be the stable one at a given Fermi level.", "definition": "The highest point of the lowest path that was found on which the guest can travel without end in at least one direction, counted from the defect's lowest form (a form is a relaxed local minimum), at a fixed charge and spin. As for diffusion in equilibrium, the path needn't pass through that form, though a guest that starts there has to get out of it first. The guest may take a host atom's site while that atom stays beside it (within 3.3 Å for the lowest form, unless the path has a lower one, and about 4.7 Å on the way, or 0.3 Å more in the larger cell). It leaves out the energy to form the defect, and any trapping at others.", "method": "Plane-wave PAW DFT in our DFT code, on the host's r²SCAN lattice, with the supercell fixed and all atoms free. Forms were relaxed from many starts and joined by climbing-image elastic bands, in r²SCAN at 420 eV, in 64 sites with 2×2×2 k-points. The search then went on from its low forms and hops in 216 sites with one mean-value k-point. In all it took 88 relaxations and 27 bands in r²SCAN. r²SCAN's barrier is from single points on the deciding structures, at 520 eV with 2×2×2 k-points. HSE06's adds to each of those the change from r²SCAN to HSE06 in the 64-site cell, where both relaxed the forms and the bands. HSE06 had no search of its own. The number of unpaired electrons was held, and a path on which it changes could be lower. A charged cell has a uniform background, and no correction, which would nearly cancel in a barrier. There is no zero-point, thermal, spin–orbit or added dispersion term.", "known_errors": "Against measured barriers of interstitials, r²SCAN missed 13 in covalent semiconductors, mostly silicon, by 0.11 eV on average (at worst 0.75 too low); 5 of H, Li and He in TiO₂, SnO₂ and In₂O₃ by 0.42 eV on average (at worst 1.15 too low); and 10 loosely measured ones, most in nitrides, by 0.43 eV on average (at worst 1.15 too low). HSE06 did about as well. None was of a halogen or in HfO₂, ZrO₂ or Al₂O₃, and a measured barrier can include trapping or be along a harder direction. The search can miss a lower form or path. A second one, with other random starts and twice the effort, moved 3 of 97 barriers by over 0.1 eV. VASP, on the same structures, came within 0.02 eV of 18 r²SCAN barriers of closed-shell defects in hosts with a gap, on average, and 0.11 at worst.", "doubts": ["Some of these results are doubtful; see the notes after them."], "migration_barrier_eV": {"r2SCAN": 2.36, "HSE06": 2.47}, "r2SCAN_barrier_is_for_travel": "in all three dimensions", "directions": {"about": "These are r²SCAN's as relaxed, and those by extent count from form A. Directions and planes are in the conventional cell, and stand for their equivalents, which together may span more dimensions than one path does. All but the lowest had a lighter search, and so are upper bounds.", "r2SCAN_barriers_by_extent_of_travel_eV": {"in all three dimensions": 2.32}}, "path": {"about": "Structures and energies here are r²SCAN's as relaxed, before the final single points, and energies count from form A. A letter stands for all of a form's copies by symmetry, and a hop may be taken either way. Up to five of the lowest forms are listed, with those on the path. Other atoms than those named may lie well off their sites.", "forms": {"A": {"r2SCAN_energy_eV": 0.0, "is": "Zr between the sites. Nearest to the guest are 4 Si at 2.55 Å and 6 Ge at 2.88 Å."}, "B": {"r2SCAN_energy_eV": 0.27, "is": "Zr between the sites. Nearest to the guest are 4 Ge at 2.58 to 2.59 Å and 6 Si at 2.86 Å."}, "C": {"r2SCAN_energy_eV": 2.67, "is": "Zr 0.9 Å from a site of Si, with a displaced Si atom 2.6 Å from it. Nearest to the guest are 1 Si at 2.63 Å, 4 Ge at 2.66 to 2.88 Å and 3 Si at 3.26 to 3.28 Å."}}, "hops": [{"hop": 1, "between": ["A", "B"], "largest_moves": "Zr by 2.4 Å", "r2SCAN_energies_along_it_eV": [0.0, 0.64, 2.32, 1.87, 0.61, 0.27], "is_the_highest": true, "its_moments_or_occupations_change_on_the_way": true}], "a_sequence_of_hops_that_repeats": [1, 1], "at_the_highest_saddle": "Nearest to the guest are 3 Si at 2.53 to 2.57 Å and 3 Ge at 2.58 to 2.61 Å."}, "other_spins_with_energies_over_this_lowest_form": [{"unpaired_electrons": 1, "lowest_form_eV": {"r2SCAN": 0.15, "HSE06": 0.17}, "top_of_its_path_eV": {"r2SCAN": 1.99, "HSE06": 2.05}}], "r2SCAN_as_relaxed_by_sites_in_the_supercell_eV": {"64": 2.38, "216": 2.32, "64, for the larger cell's form and saddle": 2.38}, "structures": {"about": "The cells are the host's r²SCAN ones. The atoms are those within 4.5 Å of the guest, in Å from it, as r²SCAN relaxed them. The saddle needn't lie beside the lowest form.", "space_group": "F-43m (216)", "conventional_cell_ang": [[5.545, 0.0, 0.0], [0.0, 5.545, 0.0], [0.0, 0.0, 5.545]], "supercell_ang": [[0.0, 0.0, 16.635], [16.635, 0.0, 0.0], [0.0, 16.635, 0.0]], "lowest_form": ["Zr 0.00 0.00 0.00", "Si -1.47 -1.47 1.47", "Si 1.47 1.47 1.47", "Si 1.47 -1.47 -1.47", "Si -1.47 1.47 -1.47", "Ge 0.00 0.00 2.88", "Ge 0.00 -2.88 0.00", "Ge -2.88 0.00 0.00", "Ge 0.00 0.00 -2.88", "Ge 0.00 2.88 0.00", "Ge 2.88 0.00 0.00"], "highest_saddle": ["Zr 0.00 0.00 0.00", "Si -0.84 -2.24 0.83", "Si -0.83 0.79 -2.29", "Si 2.30 0.80 0.83", "Ge 0.77 2.34 -0.76", "Ge 0.77 -0.73 2.38", "Ge -2.38 -0.74 -0.77", "Si 2.00 -1.99 -2.01", "Ge 0.63 -3.46 -0.64", "Ge -2.07 2.07 2.07", "Ge 3.49 -0.65 -0.65", "Ge 0.65 -0.65 -3.50", "Si -0.71 3.55 0.71", "Si -3.56 0.73 0.72", "Si -0.72 0.73 3.56"]}, "notes_on_the_results": {"doubts": ["If the spin changes on the way, to 1 unpaired electrons, the barrier in r²SCAN could be as low as 1.99 eV. The crossing between the spins wasn't calculated.", "If the spin changes on the way, to 1 unpaired electrons, the barrier in HSE06 could be as low as 2.05 eV. The crossing between the spins wasn't calculated."]}, "warnings_in_any_run_including_those_set_aside": {"cutoff_below_recommended": "The cutoff of 420 eV is below the recommended 500 eV.", "changed_orbitals": "An atom's p, d or f electrons moved to other orbitals or atoms between two SCF runs.", "lost_moment": "An atom or the cell lost its initial magnetic moment.", "changed_spin": "The magnetic moment of an atom or the cell changed by 0.1 Bohr magnetons between two SCF runs.", "neb_electronic_states": "The barrier may be based on energies from two different electronic states.", "neb_end_point": "The last end point is at least 0.041 eV higher than another geometry on the same side of the energy maximum, so the barrier from this end point is underestimated."}, "run_times": ["a first look at one charge, with several r²SCAN relaxations side by side, in our DFT code (65 atoms): 1,700 s on 16 vCPUs (AMD EPYC).", "a stretch of the search, which is many r²SCAN relaxations and elastic bands, in our DFT code, 4 runs (65 atoms): 2,754 to 6,914 s each on 16 vCPUs (AMD EPYC).", "r²SCAN single point, in our DFT code, 6 runs (65 atoms): 64 to 90 s each on 16 vCPUs (AMD EPYC).", "a stretch of the search, which is many r²SCAN relaxations and elastic bands, in our DFT code, 2 runs (217 atoms): 3,712 to 5,836 s each on 32 vCPUs (AMD EPYC).", "r²SCAN single point, at the higher cutoff and on the finer mesh, in our DFT code, 4 runs (217 atoms): 574 to 824 s each on 16 vCPUs (AMD EPYC).", "r²SCAN single point, at the higher cutoff and on the finer mesh, in our DFT code, 3 runs (217 atoms): 447 to 652 s each on 32 vCPUs (AMD EPYC).", "relaxations in r²SCAN and then in HSE06, in our DFT code, 2 runs (65 atoms): 419 to 933 s each on 16 vCPUs (AMD EPYC).", "elastic bands in r²SCAN and then in HSE06, with their ends' relaxations, in our DFT code, 3 runs (65 atoms): 1,747 to 2,337 s each on 32 vCPUs (AMD EPYC).", "HSE06 single point, in our DFT code, 2 runs (65 atoms): 365 to 367 s each on 16 vCPUs (AMD EPYC)."]}